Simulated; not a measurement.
{"title": "HF breaking the Ge–Ge chain bond of (*Ge)(*GeH)GeF₂, with H₂O as the proton's relay, on Ge(110), with one H on each top Ge atom (after 1 HF)", "sort": "cleavage of a chain bond", "process": "chemical etching, by neutral molecules or atoms in a vacuum, with no ions, light or solvent", "equation": "(*Ge)(*GeH)GeF₂ + HF(g) + H₂O(g) → (*Ge)GeF₃ + *GeH₂ + H₂O(g)", "notation": "A star marks an atom that is bound to the rest of the solid, a dot a dangling bond, and (g) one molecule or atom in the gas.", "surface": "Ge(110), with one H on each top Ge atom. On the reacting Ge atom, F took the place of H. The surface had already been through (*Ge)(*GeH)₂GeF + HF(g) → (*Ge)(*GeH)GeF₂ + *GeH₂. Each earlier step gave the lowest such product that a search found, whatever its barrier.", "molecules": ["HF, hydrogen fluoride", "H₂O, water"], "series": [{"series": "A molecule breaks one of a surface atom's bonds (the etchant: HF; the surface: Ge(110), with one H on each top Ge atom; the site: 1; the bond: to *GeH (a chain bond); the atom's end groups: F₂; the atom's bonds to the solid: 2; the earlier steps: 1 × HF)", "what_changes": "the proton's relay", "here": "H₂O"}, {"series": "A molecule breaks one of a surface atom's bonds (the etchant: HF; the proton's relay: H₂O; the surface: Ge(110), with one H on each top Ge atom; the site: 1; the atom's end groups: F₂; the atom's bonds to the solid: 2; the earlier steps: 1 × HF; the kind of bond: one to the solid)", "what_changes": "the bond", "here": "to *GeH (a chain bond)"}, {"series": "A molecule breaks one of a surface atom's bonds (the etchant: HF; the proton's relay: H₂O; the atom's end groups: F₂; the atom's bonds to the solid: 2; the earlier steps: 1 × HF; the kind of bond: one to the solid)", "what_changes": "the surface and its site, and where an atom has unlike bonds the one that breaks", "here": "Ge(110), with one H on each top Ge atom; site 1; (*Ge)(*GeH)GeF₂; bond to *GeH (a chain bond)"}, {"series": "A molecule breaks one of a surface atom's bonds (the etchant: HF; the proton's relay: H₂O; the surface: Ge(110), with one H on each top Ge atom; the site: 1; the atom's end groups at first: F; the kind of bond: one to the solid; the earlier steps' gas: HF)", "what_changes": "the number of earlier steps on that atom, and where an atom has unlike bonds the one that breaks", "here": "1, (*Ge)(*GeH)GeF₂, bond to *GeH (a chain bond)"}], "method": {"slab": "The slab was cut from the bulk crystal, with 5 atomic layers and an H-capped back. The lowest layer and its H are held. For this record DFT relaxed all but the 24 held atoms of the slab's 86 (Ge₆₀H₂₄F₂), in a periodic cell of 12.00 by 11.31 Å at 90° (1.36 nm²) that is 27.5 Å high. The cell's sides and the held atoms' places were set beforehand, with our DFT code, another plane-wave PAW code.", "dft": "Plane-wave PAW DFT in VASP 6.6.1, with a cutoff of 500 eV, a 2×2 mesh of k-points shifted from Γ by 0.5 and 0.5 of a step, Gaussian smearing of 0.01 eV and a dipole correction. Each gas is one molecule in a box, at the same cutoff. The PAW datasets are VASP's F_GW_new, Ge_GW, Ge_d, H_GW and O_GW_new, whose projectors are applied in real space on slabs. Of an element's two, the one with the d shell as valence is for its atoms in the bonds that the search named, those that leave, those bound to N, O or F before the step, and a gas's. Structures were converged on r²SCAN+rVV10's own forces, to 0.045 eV/Å unless a doubt says otherwise, by our optimiser, in which a learned potential only chooses the next point. Each energy is then a single point from a fresh start, with its total moment held at a whole number. Where a closed shell on a slab had orbitals that polarise easily, or a narrow gap, a start with opposed moments was tried too, and a triplet if that won, if the gap was narrow or, in r²SCAN+rVV10, if one atom had filled and empty levels close together. A molecule with a small gap was tried at other total moments. Other methods began from r²SCAN+rVV10's moments, and on a slab kept an open shell's total. The lowest state is given, and that search can miss a lower one. The values in HSE06-D3(BJ), rev-vdW-DF2 and RPBE are such single points on r²SCAN+rVV10's structures, and not those methods' own minima or saddles. RPBE has no dispersion term, so can put a state that dispersion binds, as it does a large adsorbed molecule, far too high. Short launches in RPBE start each run, seed its spins, and print the charges of r²SCAN+rVV10's orbitals, which they then hold still. Their energies and forces, of which VASP can warn, aren't used. HSE06's exact exchange is on VASP's coarser grid (PRECFOCK = Fast), which by an estimate puts about 1% of such cases off by 0.02 to 0.05 eV, or over 10% of a small value.", "search": "Paths were searched with the potential PET-MAD (PET-MAD-S 1.6, learned from r²SCAN without spin), with D3(BJ) added. From 1 choice of reacting atoms it relaxed 168 poses with the bonds half made, tried to climb from 19 of them to saddles, and drove the bonds from 16 other starts, and found 13 paths, repeats included. 5 of the lowest paths were then tried in DFT. The record gives one that runs downhill from the gas if there is one, and otherwise the lowest, preferring those without side reactions. Each saddle has a negative curvature in DFT, and was followed down on both sides. A lower path, or another reaction altogether, may exist. Any barrier between the gas and the path's start wasn't searched for in DFT. Beside those counts, a second search from 32 new starts, with another learned potential, offered DFT two further paths. The path that is given came from it. The lowest product was also sought by a second search, from new starts.", "clusters": "A value “on a cluster” is the slab's in HSE06-D3(BJ), plus the named method's less HSE06-D3(BJ)'s on H17F3Ge6O, which is cut from each structure around the reacting atoms, with H on its 10 cut bonds. A gas is its own cluster. Those runs are PySCF's, all-electron and scalar-relativistic (X2C), with density fitting and no counterpoise correction. The functionals are in x2c-TZVPPall with added diffuse functions, and the VV10 and rVV10 terms are evaluated on densities that were converged without them. Whatever the cluster leaves out, such as most of a molecule's binding by dispersion, stays the hybrid's. As a test of the cut, the change from r²SCAN+rVV10 to HSE06-D3(BJ) in the barrier differs by 0.06 eV between cluster and slab, or 4% of that value. In six steps of deposition, ωB97M-V's values on a cluster lay a mean 0.07 eV (6%) from its values on the whole slab in our DFT code, mostly binding more, and 0.19 eV (25%) for one adsorption.", "zero_point_terms": "They are harmonic, from the vibrations of 14 atoms at and around the reacting bonds, with all the others held. DFT's are from central differences of 0.03 Å, which soften the turning of an X–H, so that a free H₂'s or HF's reads up to about 200i cm⁻¹. "}, "known_errors": ["Where 17 saddles from the same search were set against experiments, mostly for small molecules on silicon and metals, r²SCAN+rVV10's energy from the gas was off by 0.38 eV on average (70% of their mean size), and too low in 16. Against seven measured activation energies of eliminations from silanes, halodisilanes and germanes in the gas, r²SCAN+rVV10 with zero-point terms was off by 0.18 eV on average (8%), and missed our mark on the changes between like reactions (0.28 eV off, or about 100% of their mean size). On those molecules ωB97M-V (7%) and CCSD(T) (5%) met our marks. The highest step of one atom's removal didn't predict the measured activation energies of eight whole etches of Si and SiO₂, and missed our mark. Three of those, all by halogens or their atoms, had a stage for which no path to a stable product was found, and the other five were off by 0.8 eV on average (about 80%). These checks, and any counts of repeated searches, are from calculations in our DFT code, another code. The quickest 26 of 28 steps that were searched afresh in both codes had the same sort of outcome, though in one a search found only a part of the path. Their r²SCAN+rVV10 barriers and other energies differed by a mean 0.018 eV (under 2%), and by at most 0.05 eV but for two reaction energies (0.13 and 0.28 eV), whose searches probably found different products. The other 2 weren't compared.", "In a random 44 steps with a whole barrier, a harder search from another seed moved that by a mean 0.04 eV (3%), and lowered no highest saddle by over 0.05 eV, but in two it found only a barrier 0.3 or 0.5 eV (5 or 48%) higher. Of eight with a partial or stray path, it lowered one by 1.05 eV (75% of those barriers' mean). Of 11 with no barrier, it gave a saddle in one. ", "Energies are electronic ones, extrapolated to no smearing, with no zero-point, thermal or entropy terms and no spin–orbit coupling. They hold for this slab and coverage, and the slab's size wasn't varied for this case.", "A surface that earlier steps prepared may not be in its lowest form. ", "An earlier step can leave the site far uphill, by up to 4 eV on diamond and SiC and about 1 eV on H-ended (110) faces of Si and Ge. The next step can relieve that strain, which may then be half or more of its reaction energy."], "reacting_bonds": {"mechanism_searched": "The reacting Ge atom gains F, and the Ge atom from which it parts gains H. The proton goes by way of H₂O, which takes it and gives up one of its own.", "site_and_mechanism": "by a relay", "bonds_to_form": ["Ge49–F87", "O89–H88", "Ge57–H90"], "bonds_to_break": ["F87–H88", "O89–H90", "Ge49–Ge57"]}, "outcome": "One saddle was found on the path.", "values": [{"quantity": "barrier", "definition": "The energy of the saddle less that of the adsorbed complex. The path itself starts 0.04 eV above the latter, and no barrier between those two was calculated.", "eV": {"r²SCAN+rVV10": 1.58, "HSE06-D3(BJ)": 1.82, "rev-vdW-DF2": 1.5, "RPBE": 1.9, "ωB97M-V on a cluster": 1.89}, "agreement": "The slab's 3 methods with dispersion span 0.32 eV, or 20% of r²SCAN+rVV10's value.", "zero_point_term_to_add_eV": {"r²SCAN+rVV10": -0.1}}, {"quantity": "saddle's energy from the gas", "definition": "The energy of the saddle less that of the reactants apart. It's negative where the saddle lies below the gas's level.", "eV": {"r²SCAN+rVV10": 0.6, "HSE06-D3(BJ)": 0.94, "rev-vdW-DF2": 0.61, "RPBE": 1.47, "ωB97M-V on a cluster": 1.07}, "agreement": "The slab's 3 methods with dispersion agree on the sign, and span 0.34 eV, or 57% of r²SCAN+rVV10's value. RPBE, without dispersion, has the same sign as r²SCAN+rVV10.", "zero_point_term_to_add_eV": {"r²SCAN+rVV10": 0.08}}, {"quantity": "reverse barrier", "definition": "The energy of the saddle less that of the path's end.", "eV": {"r²SCAN+rVV10": 0.86, "HSE06-D3(BJ)": 0.99, "rev-vdW-DF2": 0.71, "RPBE": 0.91, "ωB97M-V on a cluster": 1.28}, "agreement": "The slab's 3 methods with dispersion span 0.28 eV, or 33% of r²SCAN+rVV10's value.", "zero_point_term_to_add_eV": {"r²SCAN+rVV10": 0.0}}, {"quantity": "adsorption energy", "definition": "The energy of the adsorbed complex less that of the reactants apart. It's negative where the gas binds, before it reacts. Only places near the reacting sites were searched.", "eV": {"r²SCAN+rVV10": -0.98, "HSE06-D3(BJ)": -0.88, "rev-vdW-DF2": -0.89, "RPBE": -0.43, "ωB97M-V on a cluster": -0.82}, "agreement": "The slab's 3 methods with dispersion agree on the sign, and span 0.10 eV, or 10% of r²SCAN+rVV10's value. RPBE, without dispersion, has the same sign as r²SCAN+rVV10.", "zero_point_term_to_add_eV": {"r²SCAN+rVV10": 0.18}}, {"quantity": "reaction energy", "definition": "The energy of the products apart less that of the reactants apart. It's negative where the step releases energy. The surface after was relaxed from this path's end, and may not be in its lowest form.", "eV": {"r²SCAN+rVV10": 0.01, "HSE06-D3(BJ)": 0.2, "rev-vdW-DF2": 0.15, "RPBE": 0.61, "ωB97M-V on a cluster": 0.04}, "agreement": "The slab's 3 methods with dispersion agree on the sign, and span 0.19 eV.", "zero_point_term_to_add_eV": {"r²SCAN+rVV10": 0.02}}, {"quantity": "reaction energy before anything leaves", "definition": "The energy of the path's end less that of the reactants apart.", "eV": {"r²SCAN+rVV10": -0.26, "HSE06-D3(BJ)": -0.05, "rev-vdW-DF2": -0.1, "RPBE": 0.56, "ωB97M-V on a cluster": -0.21}, "agreement": "The slab's 3 methods with dispersion agree on the sign, and span 0.21 eV, or 81% of r²SCAN+rVV10's value. RPBE, without dispersion, has the opposite sign to r²SCAN+rVV10.", "zero_point_term_to_add_eV": {"r²SCAN+rVV10": 0.08}}, {"quantity": "desorption energy of what leaves", "definition": "The energy of the products apart less that of the path's end. It includes the surface's relaxation afterwards, and no barrier to it was searched for.", "eV": {"r²SCAN+rVV10": 0.27, "HSE06-D3(BJ)": 0.25, "rev-vdW-DF2": 0.25, "RPBE": 0.06, "ωB97M-V on a cluster": 0.24}, "agreement": "The slab's 3 methods with dispersion agree on the sign, and span 0.02 eV, or 7% of r²SCAN+rVV10's value. RPBE, without dispersion, has the same sign as r²SCAN+rVV10.", "zero_point_term_to_add_eV": {"r²SCAN+rVV10": -0.06}}], "rate_constants": {"about": "log₁₀ of rates in s⁻¹ over one saddle at one site, by harmonic transition-state theory. Each takes its method's energies, and r²SCAN+rVV10's quantum vibrations of the atoms that the zero-point terms cover, with those under 50 cm⁻¹ raised to that. The spread is that of the methods with dispersion. It isn't the whole error, since tunnelling, other paths, anharmonic motion and the other atoms' entropy are left out. None is given where a barrier is too low for the theory, or from a molecule that the method binds by under 3kT. They haven't been checked against measurements, and aren't rates of growth or etching.", "tables": [{"of": "From the adsorbed complex over the saddle. The molecule can desorb instead, so this doesn't rank gases by how readily they react.", "rates": [{"celsius": 25, "log10_per_second": {"r²SCAN+rVV10": -13.4, "HSE06-D3(BJ)": -17.5, "rev-vdW-DF2": -12.1, "RPBE": -18.8, "ωB97M-V on a cluster": -18.7}, "spread_in_decades": 6.6}, {"celsius": 250, "log10_per_second": {"r²SCAN+rVV10": -2.9, "HSE06-D3(BJ)": -5.2, "rev-vdW-DF2": -2.1, "RPBE": -5.9, "ωB97M-V on a cluster": -5.9}, "spread_in_decades": 3.8}, {"celsius": 600, "log10_per_second": {"r²SCAN+rVV10": 2.7, "HSE06-D3(BJ)": 1.3, "rev-vdW-DF2": 3.2, "RPBE": 0.9, "ωB97M-V on a cluster": 0.9}, "spread_in_decades": 2.3}]}, {"of": "Backwards from the path's end over the saddle. The molecule can desorb instead, so this doesn't rank gases by how readily they react.", "rates": [{"celsius": 25, "log10_per_second": {"r²SCAN+rVV10": -3.4, "HSE06-D3(BJ)": -5.6, "rev-vdW-DF2": -0.9, "RPBE": null, "ωB97M-V on a cluster": -10.5}, "spread_in_decades": 9.6}, {"celsius": 250, "log10_per_second": {"r²SCAN+rVV10": 2.5, "HSE06-D3(BJ)": 1.2, "rev-vdW-DF2": 3.9, "RPBE": null, "ωB97M-V on a cluster": -1.5}, "spread_in_decades": 5.4}]}]}, "notes": ["A separate search over sites and conformers found no product of this equation alone that lies more than 0.05 eV below this path's."], "states": {"about": "All of these are r²SCAN+rVV10's, unless a key names another method. An atom's number is its place in the cell, and a bonded neighbour is any atom within about 1.3 times the sum of the covalent radii, which at a saddle can be a mere contact. Energies count from the surface before the step, with any arriving gas far away. An imaginary wavenumber is from DFT's curvature along a direction that the optimiser's model gave, so its size is roughly a lower limit. Stiff vibrations are the harmonic ones above 1300 cm⁻¹, of the atoms around the reacting bonds alone. A slab's gap and edges are those of the whole thin slab at its k-points, surface states and underside included, so they aren't the material's own. Those points omit Γ, so they can overstate even the slab's gap, and serve only to compare states. Where a molecule has no bound empty level, its LUMO is a state of its box. The dipole is the whole cell's, and is positive where its positive end is on top. Bader's charges are left out where their basins were doubtful, and on a slab with covalent bonds between like atoms, where their signs can mislead. Hirshfeld's are on another scale, and are usually several times smaller. ", "in_order": [{"state": "the surface before the step", "is": "a minimum", "lengths_Å": {"Ge49–Ge57": 2.46}, "stiff_vibrations_per_cm": [2062, 2101], "bonded_neighbours_Å": {"Ge49": "F85 1.76, F84 1.77, Ge45 2.44, Ge57 2.46", "Ge57": "H80 1.54, Ge51 2.45, Ge40 2.45, Ge49 2.46"}, "hirshfeld_charges_e": {"Ge49": 0.33, "Ge57": 0.07}, "gap_eV": {"r²SCAN+rVV10": 2.05, "HSE06-D3(BJ)": 2.41}, "band_edges_from_the_vacuum_eV": {"r²SCAN+rVV10": {"highest_filled": -5.24, "lowest_empty": -3.19}, "HSE06-D3(BJ)": {"highest_filled": -5.42, "lowest_empty": -3.01}}, "dipole_e_Å": -0.22}, {"state": "the first arriving gas", "is": "a molecule of HF", "lengths_Å": {"F87–H88": 0.92}, "stiff_vibrations_per_cm": [4055], "bonded_neighbours_Å": {"F87": "H88 0.92", "H88": "F87 0.92"}, "hirshfeld_charges_e": {"F87": -0.22, "H88": 0.22}, "homo_lumo_gap_eV": {"r²SCAN+rVV10": 9.72, "HSE06-D3(BJ)": 10.73}}, {"state": "the second arriving gas", "is": "a molecule of H₂O", "lengths_Å": {"O89–H90": 0.96}, "stiff_vibrations_per_cm": [1629, 3778, 3882], "bonded_neighbours_Å": {"O89": "H90 0.96, H91 0.96", "H90": "O89 0.96"}, "hirshfeld_charges_e": {"O89": -0.31, "H90": 0.15}, "homo_lumo_gap_eV": {"r²SCAN+rVV10": 7.19, "HSE06-D3(BJ)": 7.95}}, {"state": "the adsorbed complex", "is": "a minimum off the path, the lowest that was found with the gas whole, which may lie at another site", "energy_eV": -0.98, "lengths_Å": {"O89–H88": 1.57, "F87–H88": 0.96, "O89–H90": 0.98, "H90–F84": 1.76, "F87–Ge51": 3.16}, "stiff_vibrations_per_cm": [1652, 2087, 2117, 3144, 3554, 3817], "bonded_neighbours_Å": {"Ge51": "H74 1.54, Ge59 2.41, Ge57 2.43, Ge47 2.46", "F84": "Ge49 1.82", "F87": "H88 0.96", "H88": "F87 0.96", "O89": "H91 0.96, H90 0.98", "H90": "O89 0.98"}, "hirshfeld_charges_e": {"Ge51": 0.07, "F84": -0.2, "F87": -0.24, "H88": 0.12, "O89": -0.22, "H90": 0.12}, "gap_eV": {"r²SCAN+rVV10": 2.05, "HSE06-D3(BJ)": 2.41}, "dipole_e_Å": -0.38, "other_bonds_since_the_reactants": "Ge49–H86 formed"}, {"state": "the path's start", "is": "a minimum", "energy_eV": -0.94, "lengths_Å": {"Ge49–F87": 3.37, "O89–H88": 1.57, "Ge57–H90": 5.54, "F87–H88": 0.97, "O89–H90": 0.96, "Ge49–Ge57": 2.45}}, {"state": "the saddle", "is": "a saddle", "energy_eV": 0.6, "lengths_Å": {"Ge49–F87": 1.83, "O89–H88": 1.02, "Ge57–H90": 1.93, "F87–H88": 1.49, "O89–H90": 1.14, "Ge49–Ge57": 3.13}, "angles_deg": {"H88–F87–Ge49": 114, "Ge57–Ge49–F87": 99, "F87–H88–O89": 158, "H90–O89–H88": 97, "O89–H90–Ge57": 174, "Ge49–Ge57–H90": 66}, "imaginary_wavenumber_per_cm": 215, "stiff_vibrations_per_cm": [1513, 1618, 1927, 2098, 2901, 3613], "bonded_neighbours_Å": {"Ge49": "F84 1.75, F85 1.77, F87 1.83, Ge45 2.61", "Ge57": "H80 1.57, H90 1.93, Ge51 2.44, Ge40 2.45", "F87": "Ge49 1.83", "H88": "O89 1.02", "O89": "H91 0.98, H88 1.02, H90 1.14", "H90": "O89 1.14, Ge57 1.93"}, "hirshfeld_charges_e": {"Ge49": 0.42, "Ge57": -0.02, "F87": -0.18, "H88": 0.14, "O89": -0.11, "H90": 0.07}, "gap_eV": {"r²SCAN+rVV10": 1.34, "HSE06-D3(BJ)": 1.71}, "dipole_e_Å": -0.13}, {"state": "the path's end", "is": "a minimum", "energy_eV": -0.26, "lengths_Å": {"Ge49–F87": 1.76, "O89–H88": 0.97, "Ge57–H90": 1.53, "F87–H88": 1.94, "O89–H90": 2.78, "Ge49–Ge57": 3.59}, "stiff_vibrations_per_cm": [1645, 2100, 2117, 2123, 3707, 3851], "bonded_neighbours_Å": {"Ge49": "F84 1.75, F85 1.75, F87 1.76, Ge45 2.55", "Ge57": "H90 1.53, H80 1.53, Ge51 2.42, Ge40 2.43", "F87": "Ge49 1.76", "H88": "O89 0.97", "O89": "H91 0.96, H88 0.97", "H90": "Ge57 1.53"}, "hirshfeld_charges_e": {"Ge49": 0.46, "Ge57": 0.12, "F87": -0.19, "H88": 0.11, "O89": -0.3, "H90": -0.07}, "gap_eV": {"r²SCAN+rVV10": 1.66, "HSE06-D3(BJ)": 2.05}, "dipole_e_Å": -0.25}, {"state": "the surface after the step", "is": "a minimum", "lengths_Å": {"Ge49–F87": 1.74, "Ge57–H90": 1.53, "Ge49–Ge57": 3.66}, "stiff_vibrations_per_cm": [2089, 2114, 2120], "bonded_neighbours_Å": {"Ge49": "F87 1.74, F84 1.74, F85 1.75, Ge45 2.54", "Ge57": "H90 1.53, H80 1.54, Ge51 2.43, Ge40 2.43", "F87": "Ge49 1.74", "H90": "Ge57 1.53"}, "hirshfeld_charges_e": {"Ge49": 0.47, "Ge57": 0.12, "F87": -0.21, "H90": -0.06}, "gap_eV": {"r²SCAN+rVV10": 1.73, "HSE06-D3(BJ)": 2.12}, "band_edges_from_the_vacuum_eV": {"r²SCAN+rVV10": {"highest_filled": -5.46, "lowest_empty": -3.73}, "HSE06-D3(BJ)": {"highest_filled": -5.64, "lowest_empty": -3.52}}, "dipole_e_Å": -0.4}, {"state": "the leaving gas", "is": "a molecule of H₂O", "lengths_Å": {"O89–H88": 0.96}, "stiff_vibrations_per_cm": [1633, 3775, 3879], "bonded_neighbours_Å": {"H88": "O89 0.96", "O89": "H88 0.96, H91 0.96"}, "hirshfeld_charges_e": {"H88": 0.15, "O89": -0.31}, "homo_lumo_gap_eV": {"r²SCAN+rVV10": 7.2, "HSE06-D3(BJ)": 7.95}}]}, "structures": {"about": "Positions in Å of the reacting groups and the atoms that hold them, with the vacuum along +z. The minima and saddles are r²SCAN+rVV10's. The slab is periodic in its plane, so two bonded atoms may be printed a cell apart.", "the path's start": "Ge40 7.98 4.21 13.24; Ge45 6.00 -0.08 13.20; Ge49 6.49 1.06 15.33; Ge51 10.06 1.46 15.27; Ge57 8.09 2.91 15.31; H80 8.01 3.85 16.51; F84 7.58 -0.14 16.04; F85 5.25 0.68 16.57; F87 8.06 1.78 18.22; H88 7.58 0.98 18.47; O89 6.63 -0.23 18.77; H90 6.07 -0.04 19.53; H91 6.05 -0.14 18.00", "the saddle": "Ge40 7.99 4.20 13.29; Ge45 6.05 -0.12 13.28; Ge49 6.34 0.46 15.81; Ge51 10.03 1.46 15.22; Ge57 8.14 2.99 15.42; H80 8.93 4.11 16.19; F84 7.73 0.31 16.88; F85 5.80 -1.19 16.18; F87 5.22 1.11 17.11; H88 5.65 2.43 17.67; O89 6.15 3.31 17.74; H90 6.84 3.15 16.84; H91 5.53 4.01 17.45", "the path's end": "Ge40 8.01 4.28 13.22; Ge45 6.03 -0.18 13.30; Ge49 6.19 0.23 15.81; Ge51 10.06 1.47 15.22; Ge57 8.28 3.11 15.33; H80 8.64 4.14 16.39; F84 7.72 0.37 16.64; F85 5.82 -1.36 16.45; F87 5.17 1.09 16.97; H88 5.87 2.61 17.96; O89 6.24 3.46 18.24; H90 6.90 2.55 15.70; H91 6.02 3.52 19.18"}, "run_times": ["search for the lowest product with the learned potential PET-MAD and D3(BJ), 3 runs (86 to 91 atoms): 179 to 389 s each on 16 vCPUs (AMD EPYC, Intel Xeon).", "relaxations with the learned potential PET-MAD and D3(BJ) (86 atoms): 174 s on 8 vCPUs (AMD EPYC).", "search for the step's paths with the learned potential PET-MAD and D3(BJ) (91 atoms): 3,539 s on 16 vCPUs (AMD EPYC).", "starts for a second search with the learned potential PET-MAD and D3(BJ) (91 atoms): 211 s on 8 vCPUs (AMD EPYC).", "searches for saddles and their ends with a learned potential, and not DFT (91 atoms): 183 s on one shared H100.", "single points on a second search's paths with the learned potential PET-MAD and D3(BJ) (91 atoms): 77 s on 4 vCPUs (AMD EPYC).", "first guesses at the step's saddles with the learned potential PET-MAD and D3(BJ) (88 atoms): 239 s on 16 vCPUs (AMD EPYC).", "relaxations with a learned potential, and not DFT (88 atoms): 43 s on one shared H100.", "checks of the proposed structures with the learned potential PET-MAD and D3(BJ) (88 atoms): 20 s on 8 vCPUs (AMD EPYC).", "single points of a molecule or a capped cluster in HSE06-D3(BJ), ωB97M-V, r²SCAN+rVV10, in a triple-zeta basis, in PySCF, 5 runs (22 to 27 atoms): 211 to 366 s each on 16 vCPUs (AMD EPYC, Intel Xeon).", "single points of a molecule or a capped cluster in HSE06-D3(BJ), ωB97M-V, r²SCAN+rVV10, in a triple-zeta basis, in PySCF, 3 runs (2 to 3 atoms): 10 to 12 s each on 8 vCPUs (AMD EPYC)."]}